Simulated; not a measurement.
{"series": "added X (10.9 per nm², or 8/3 for each (1×1) cell of the unreconstructed face), on bare InP(110)", "what_changes": "the halogen X", "about": "These values are gathered from the members' own records, and the series may have further members that aren't given here. A pair of members is compared in the methods that have both. The methods disagree on it if two put it in opposite orders, each by more than any stated margin, and it's otherwise too close to tell if one is within that margin. Signs are counted likewise. A percentage is null where the mean size is within the margin. Agreement between methods doesn't show that they're right.", "quantities": [{"quantity": "the mean energy of 1/2 X₂(g) → X(surface), in eV", "methods_and_checks": ["r²SCAN+rVV10, on the lowest structures that a search on learned potentials and DFT's relaxations found. A mean or a change counts from the starting surface. RPBE, rev-vdW-DF2 and HSE06 are single points on the r²SCAN+rVV10 structures and lattice, and of those only rev-vdW-DF2 has dispersion. The cell keeps the untreated lattice, so a modified layer can be strained. Energies have no zero-point, thermal or spin–orbit terms, and none is a barrier. Against measurements, r²SCAN+rVV10 overbound atoms on metals by a mean 12% of their bonds (28% for halogens), where RPBE erred by 5%, and its shifts of levels were off by 38%. Both missed our marks. No binding energy was checked on a semiconductor."], "members": [{"member": "F", "note": "Back bonds broken in the cell: 6. Added atoms that lie beneath a neighbour: 6. Atoms other than H, N, O, S and halogens that lie over 1.2 Å from the starting places that they best match: 2 P (up to 3.3 Å; 2 lifted by over 1.5 Å, and at most 1.6).", "r²SCAN+rVV10": -3.55, "RPBE": -3.0, "rev-vdW-DF2": -3.29, "HSE06": -3.37}, {"member": "Cl", "note": "Back bonds broken in the cell: 14. Added atoms that lie beneath a neighbour: 5. Atoms other than H, N, O, S and halogens that lie over 1.2 Å from the starting places that they best match: 2 In (up to 7.8 Å; 2 lifted by over 1.5 Å, and at most 4.5) and 4 P (up to 6.3 Å). New bonds among the surface's own atoms: 7 P–P.", "r²SCAN+rVV10": -1.77, "RPBE": -1.32, "rev-vdW-DF2": -1.6, "HSE06": -1.52}, {"member": "Br", "note": "Back bonds broken in the cell: 15. Added atoms that lie beneath a neighbour: 6. Atoms other than H, N, O, S and halogens that lie over 1.2 Å from the starting places that they best match: 3 In (up to 7.1 Å; 3 lifted by over 1.5 Å, and at most 6.2) and 4 P (up to 6.2 Å; 1 lifted by over 1.5 Å, and at most 2.1). New bonds among the surface's own atoms: 7 P–P.", "r²SCAN+rVV10": -1.51, "RPBE": -1.08, "rev-vdW-DF2": -1.35, "HSE06": -1.28}, {"member": "I", "note": "Back bonds broken in the cell: 12. Added atoms that lie beneath a neighbour: 2. Atoms other than H, N, O, S and halogens that lie over 1.2 Å from the starting places that they best match: 2 In (up to 7.6 Å; 2 lifted by over 1.5 Å, and at most 4.6) and 4 P (up to 6.1 Å; 4 lifted by over 1.5 Å, and at most 3.6). New bonds among the surface's own atoms: 3 P–P and 1 In–P.", "r²SCAN+rVV10": -1.06, "RPBE": -0.56, "rev-vdW-DF2": -0.97, "HSE06": -0.79}], "agreement": {"margin": 0.03, "all methods": {"on_each_member's_sign": {"agree": 4, "disagree": 0}, "on_each_pair's_order": {"agree": 6, "disagree": 0}}, "RPBE against r²SCAN+rVV10": {"on_each_member's_sign": {"agree": 4, "disagree": 0}, "on_each_pair's_order": {"agree": 6, "disagree": 0}, "mean_difference": 0.482, "mean_absolute_difference_as_percent_of_the_mean_size": 24.5, "mean_absolute_difference_in_changes_between_members_as_percent_of_their_mean_size": 5.3}, "rev-vdW-DF2 against r²SCAN+rVV10": {"on_each_member's_sign": {"agree": 4, "disagree": 0}, "on_each_pair's_order": {"agree": 6, "disagree": 0}, "mean_difference": 0.17, "mean_absolute_difference_as_percent_of_the_mean_size": 8.6, "mean_absolute_difference_in_changes_between_members_as_percent_of_their_mean_size": 6.7}, "HSE06 against r²SCAN+rVV10": {"on_each_member's_sign": {"agree": 4, "disagree": 0}, "on_each_pair's_order": {"agree": 6, "disagree": 0}, "mean_difference": 0.232, "mean_absolute_difference_as_percent_of_the_mean_size": 11.8, "mean_absolute_difference_in_changes_between_members_as_percent_of_their_mean_size": 3.8}}}, {"quantity": "the rise of the vacuum level over the slab's inside, in eV", "methods_and_checks": ["r²SCAN+rVV10, on the lowest structures that a search on learned potentials and DFT's relaxations found. A mean or a change counts from the starting surface. RPBE, rev-vdW-DF2 and HSE06 are single points on the r²SCAN+rVV10 structures and lattice, and of those only rev-vdW-DF2 has dispersion. The cell keeps the untreated lattice, so a modified layer can be strained. Energies have no zero-point, thermal or spin–orbit terms, and none is a barrier. Against measurements, r²SCAN+rVV10 overbound atoms on metals by a mean 12% of their bonds (28% for halogens), where RPBE erred by 5%, and its shifts of levels were off by 38%. Both missed our marks. No binding energy was checked on a semiconductor. A rebuilt layer's shift of levels depends on the structure that its search ended in, which all the methods share. In 76 such layers a second search moved it by a mean 22% (0.24 eV) in r²SCAN+rVV10, and by up to 2 eV, with a change of sign. It moved 78 plain overlayers' shifts by a mean 4%, and seven of those by 0.05 to 0.5 eV."], "members": [{"member": "F", "r²SCAN+rVV10": 0.76, "RPBE": 0.78, "rev-vdW-DF2": 0.81, "HSE06": 0.8}, {"member": "Cl", "r²SCAN+rVV10": 1.48, "RPBE": 1.5, "rev-vdW-DF2": 1.46}, {"member": "Br", "r²SCAN+rVV10": 0.95, "RPBE": 0.97, "rev-vdW-DF2": 0.93, "HSE06": 1.02}, {"member": "I", "RPBE": 0.53, "rev-vdW-DF2": 0.51, "HSE06": 0.62}]}, {"quantity": "the energy to take off InX₃(g), in eV", "methods_and_checks": ["r²SCAN+rVV10. Each value is one local removal from the lowest structure that a search found, with ligands from within 5 Å. What stays behind was only relaxed, so a value is an upper bound, and can jump by several eV between members with the atom that was within reach and how well its hole heals. All the methods share those structures, so their agreement doesn't make such a jump a trend in etching. None has been checked against a measurement. RPBE, rev-vdW-DF2 and HSE06 are single points on the r²SCAN+rVV10 structures and lattice, and of those only rev-vdW-DF2 has dispersion. The cell keeps the untreated lattice, so a modified layer can be strained. Energies have no zero-point, thermal or spin–orbit terms, and none is a barrier."], "members": [{"member": "F", "note": "Bonds cut: 2 In–F, 2 P–F and 2 In–P. It had 2 of its 3 ligands, but by the net change it left 1 of those behind, and took 2 from other atoms.", "r²SCAN+rVV10": 4.62, "RPBE": 2.19, "rev-vdW-DF2": 3.52, "HSE06": 3.94}, {"member": "Cl", "note": "Bonds cut: 2 In–Cl. It had 3 of its 3 ligands already.", "r²SCAN+rVV10": 1.26, "RPBE": 0.05, "rev-vdW-DF2": 1.07, "HSE06": 0.5}, {"member": "Br", "note": "Bonds cut: 4 In–Br. It had 3 of its 3 ligands, but by the net change it left 1 of those behind, and took 1 from other atoms.", "r²SCAN+rVV10": 1.31, "RPBE": 0.01, "rev-vdW-DF2": 1.06, "HSE06": 0.53}, {"member": "I", "note": "Bonds cut: 1 In–I. It had 3 of its 3 ligands already.", "RPBE": -0.44, "rev-vdW-DF2": 1.17, "HSE06": 0.29}]}, {"quantity": "the energy to take off PX₃(g), in eV", "methods_and_checks": ["r²SCAN+rVV10. Each value is one local removal from the lowest structure that a search found, with ligands from within 5 Å. What stays behind was only relaxed, so a value is an upper bound, and can jump by several eV between members with the atom that was within reach and how well its hole heals. All the methods share those structures, so their agreement doesn't make such a jump a trend in etching. None has been checked against a measurement. RPBE, rev-vdW-DF2 and HSE06 are single points on the r²SCAN+rVV10 structures and lattice, and of those only rev-vdW-DF2 has dispersion. The cell keeps the untreated lattice, so a modified layer can be strained. Energies have no zero-point, thermal or spin–orbit terms, and none is a barrier."], "members": [{"member": "F", "note": "Bonds cut: 3 P–F. It had 3 of its 3 ligands already.", "r²SCAN+rVV10": 1.77, "RPBE": 0.47, "rev-vdW-DF2": 1.23, "HSE06": 1.47}, {"member": "Cl", "note": "Bonds cut: 1 In–P, 1 P–P and 3 In–Cl. It had 1 of its 3 ligands, and took 2 from other atoms.", "r²SCAN+rVV10": 2.03, "RPBE": 0.46, "rev-vdW-DF2": 1.56, "HSE06": 1.25}, {"member": "Br", "note": "Bonds cut: 2 P–P, 1 In–P and 3 In–Br. It had 1 of its 3 ligands, and took 2 from other atoms. With the rest in its lowest known form it would be 1.81 eV in r²SCAN+rVV10.", "r²SCAN+rVV10": 2.04, "RPBE": 0.23, "rev-vdW-DF2": 1.38, "HSE06": 1.21}, {"member": "I", "note": "Bonds cut: 1 P–P, 1 In–I and 1 P–I. It had 2 of its 3 ligands, and took 1 from other atoms.", "RPBE": -0.23, "rev-vdW-DF2": 1.44, "HSE06": 0.68}]}, {"quantity": "the energy to take off InX₂(g), in eV", "methods_and_checks": ["r²SCAN+rVV10. Each value is one local removal from the lowest structure that a search found, with ligands from within 5 Å. What stays behind was only relaxed, so a value is an upper bound, and can jump by several eV between members with the atom that was within reach and how well its hole heals. All the methods share those structures, so their agreement doesn't make such a jump a trend in etching. None has been checked against a measurement. RPBE, rev-vdW-DF2 and HSE06 are single points on the r²SCAN+rVV10 structures and lattice, and of those only rev-vdW-DF2 has dispersion. The cell keeps the untreated lattice, so a modified layer can be strained. Energies have no zero-point, thermal or spin–orbit terms, and none is a barrier."], "members": [{"member": "Cl", "note": "Bonds cut: 2 In–Cl. It had 2 of its 2 ligands already.", "r²SCAN+rVV10": 2.87, "RPBE": 2.01, "rev-vdW-DF2": 2.64, "HSE06": 2.51}, {"member": "Br", "note": "Bonds cut: 5 In–Br. It had 2 of its 2 ligands, but by the net change it left 1 of those behind, and took 1 from other atoms. For this product no atom was tried with its neighbours' ligands, which could cost less.", "r²SCAN+rVV10": 2.79, "RPBE": 1.42, "rev-vdW-DF2": 2.34, "HSE06": 2.22}], "agreement": {"margin": 0.03, "all methods": {"on_each_member's_sign": {"agree": 2, "disagree": 0}, "on_each_pair's_order": {"agree": 1, "disagree": 0}}, "RPBE against r²SCAN+rVV10": {"on_each_member's_sign": {"agree": 2, "disagree": 0}, "on_each_pair's_order": {"agree": 1, "disagree": 0}, "mean_difference": -1.12, "mean_absolute_difference_as_percent_of_the_mean_size": 39.4, "mean_absolute_difference_in_changes_between_members_as_percent_of_their_mean_size": 637.5}, "rev-vdW-DF2 against r²SCAN+rVV10": {"on_each_member's_sign": {"agree": 2, "disagree": 0}, "on_each_pair's_order": {"agree": 1, "disagree": 0}, "mean_difference": -0.34, "mean_absolute_difference_as_percent_of_the_mean_size": 12.0, "mean_absolute_difference_in_changes_between_members_as_percent_of_their_mean_size": 275.0}, "HSE06 against r²SCAN+rVV10": {"on_each_member's_sign": {"agree": 2, "disagree": 0}, "on_each_pair's_order": {"agree": 1, "disagree": 0}, "mean_difference": -0.465, "mean_absolute_difference_as_percent_of_the_mean_size": 16.4, "mean_absolute_difference_in_changes_between_members_as_percent_of_their_mean_size": 262.5}}}]}